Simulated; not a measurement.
{"formula": "Tl3RuBr2F6", "space_group": "C2/m", "property": "orbital make-up of the electronic states", "method": {"name": "r²SCAN, with Löwdin's projections of the states", "program": "our DFT code", "known_error": "In our tests on 61 crystals, our DFT code and VASP agreed within 0.05 eV on a centre and 1 point on a share nine times in ten, but another choice of orbitals often changes a share by 10 to 60% of itself, and typically moves a centre by 0.1 eV, or by 0.3 for an early metal's d and 0.7 for a metal's p."}, "notes": ["Our DFT code projects the states on free atoms' orbitals, made orthogonal by Löwdin's method, and our own script averages over energy, so counts and shares are approximate.", "A shell's centre is the mean energy of the middle 80% of its filled states, over all its element's atoms, and its marks are the means around their 10% and 90% points. Its count includes its share of the bonds, so a formally empty shell has one too.", "What a shell has below the lowest energy that is counted, as in the 2s bands of N, O and F, is left out, so its count can be short.", "Energies are from the Fermi level, and states are counted down to −12 eV, or −17 for Tl 6s. A shell may have gaps between its marks, so its centre is a mean and needn't be a level. Weight in a distant band can pull a mark far out, and the centre too.", "Densities of states are of both spins, and are converged to about 5%, except beside narrow peaks and in dips. Those at the Fermi level are averaged over about 0.1 eV, so beside a steep edge they take in its tail.", "The rest of the states lies in shells that aren't named, such as most elements' outer s, or in no orbital, as between the atoms. Most metals' empty p shells aren't projected on, so their neighbours' counts and shares take in part of that weight.", "These states are calculated without spin–orbit coupling, which would split Br 4p and Tl 6p.", "The remaining notes are on the crystal's structure and ground state.", "Without a U, r²SCAN can turn an insulating oxide or halide with moments into a metal.", "The magnetic orders were compared without spin–orbit coupling, which is strong on Ru, and can change which is lowest.", "r²SCAN can give a metal moments that are too large, or that the real one lacks, and can choose the wrong order."], "caution": "The crystal's structure or ground state is in some doubt; see the notes after the results.", "structure": {"cell": {"a": 15.51, "b": 7.634, "c": 5.028, "beta": 91.71}, "sites": [["Tl", "2a", 0, 0, 0], ["Tl", "4f", 0.25, 0.25, 0.5], ["Ru", "2d", 0, 0.5, 0.5], ["Br", "4i", 0.2033, 0, 0.0011], ["F", "4i", 0.3912, 0, 0.6569], ["F", "8j", 0.0409, 0.3228, 0.73]], "relaxed_in": "r²SCAN", "starting_structure": "a calculated one from the Alexandria database"}, "values": {"filled_shells": {"Tl 6s": {"electrons_per_atom": 1.9, "centre_eV": -3.76, "lower_mark_eV": -5.6, "upper_mark_eV": -0.7}, "Tl 6p": {"electrons_per_atom": 0.5, "centre_eV": -2.71, "lower_mark_eV": -5.7, "upper_mark_eV": -1.1}, "Ru 4d": {"electrons_per_atom": 5.3, "centre_eV": -5.92, "lower_mark_eV": -8.0, "upper_mark_eV": -2.1}, "Br 4p": {"electrons_per_atom": 5.3, "centre_eV": -1.63, "lower_mark_eV": -3.6, "upper_mark_eV": -0.6}, "F 2p": {"electrons_per_atom": 5.5, "centre_eV": -4.97, "lower_mark_eV": -7.3, "upper_mark_eV": -3.4}}, "states_at_the_fermi_level_per_eV_per_atom": 0.2, "mean_states_per_eV_per_atom_in_ranges_from_the_fermi_level": {"−1.5 to 0 eV": 0.35, "−0.3 to 0 eV": 0.094, "0 to 0.3 eV": 0.84, "0 to 1.5 eV": 0.17}, "shares_at_the_fermi_level_percent": {"Ru 4d": 58, "F 2p": 25, "Br 4p": 9, "Tl 6s": 4, "Tl 6p": 1, "the rest": 2}, "states_at_the_fermi_level_per_eV_per_atom_of_its_element": {"Tl 6s": 0.035, "Tl 6p": 0.012, "Ru 4d": 1.4, "Br 4p": 0.11, "F 2p": 0.1}}, "ground_state": {"method": "r²SCAN", "program": "our DFT code", "energy_above_hull_meV_per_atom": 77, "magnetic_order": "antiferromagnetic", "kind_of_order_is_decided_in_this_method": false}, "notes_on_the_results": {"notes": ["Within 1.5 eV of the Fermi level the density of states, per eV and atom and averaged over about 0.1 eV, is highest (1.10) at +0.15 eV. It stays above half of that from +0.03 to +0.28 eV. Within 1.5 eV of the Fermi level it is lowest (0.000) at +1.20 eV.", "The remaining notes are on the crystal's structure and ground state.", "The magnetic order is undecided, since the lowest states are too close to rank with confidence."]}, "run_times": {"this_property": ["Our DFT code, r²SCAN single point with density of states (24 atoms, 5×5×5 k-mesh, 576-point k-mesh for the density of states, spin-polarised): 4.9 min on 16 vCPUs (Intel Xeon)."]}}